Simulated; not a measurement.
{"formula": "SnGe3O8", "space_group": "Immm", "property": "band gap under pressure", "method": {"name": "r²SCAN, from cells of slightly less and more volume with the shape and atoms relaxed, at 0 K", "program": "dft", "known_error": "In our tests of r²SCAN on nine mostly stiff crystals without moments, the gap's dE/d ln V was on average 1.0 eV from the measured one and its dE/dP 7 meV per GPa, though a soft crystal's error per GPa can be many times that."}, "notes": ["The slopes leave out spin–orbit coupling, which can change them.", "The remaining notes are on the crystal's structure and ground state.", "The gap of an oxide of Zn, Cd, In or tetravalent Sn in r²SCAN is often half the real one."], "structure": {"cell": {"a": 5.914, "b": 6.322, "c": 6.424}, "sites": [["Sn", "2a", 0, 0, 0], ["Ge", "2b", 0, 0.5, 0.5], ["Ge", "4f", 0.2527, 0.5, 0], ["O", "4i", 0, 0, 0.3144], ["O", "4j", 0.5, 0, 0.3107], ["O", "8n", 0.2667, 0.1998, 0]], "relaxed_in": "r²SCAN", "starting_structure": "an ordered model of a disordered alloy, made by putting other elements into a structure from the Materials Project or the Crystallography Open Database and relaxing it with the learned potential PET-OMat"}, "values": {"gap_slope_with_pressure_meV_per_GPa": 49.1, "gap_slope_with_log_volume_eV": -11.2, "least_direct_gap_slope_with_log_volume_eV": -11.2, "hydrostatic_bulk_modulus_GPa": 228}, "ground_state": {"method": "r²SCAN", "program": "dft", "energy_above_hull_meV_per_atom": 42, "band_gap_eV": 2.1, "band_gap_with_spin_orbit_eV": 2.1, "magnetic_order": "none"}, "notes_on_the_results": {"notes": ["With 2% less and more volume (steps of 0.02 in ln V), and the shape and atoms relaxed, the pressure changes by +4.82 and −4.29 GPa, which is a bulk modulus of 228 GPa. Each 1% of volume changes a by 0.15%, b by 0.41% and c by 0.44%.", "The r²SCAN gap changes by +230 meV when squeezed and by −217 meV when stretched, so dE/d ln V is −11.18 eV and dE/dP is 49.1 meV per GPa.", "The gap stays direct, so the least direct gap has nearly the same slope."]}, "run_times": {"this_property": ["r²SCAN relaxation in a fixed cell, 6 runs (12 atoms, 7×7×7 k-mesh): from 8 s (1 step) to 10 s (3 steps) on 16 vCPUs, summing to 51 s.", "r²SCAN single point with band energies, 3 runs (12 atoms, 72 k-points, bands at 54 k-points): 9 to 12 s each on 4 vCPUs, summing to 33 s.", "Together these used 16 vCPU-minutes."]}}